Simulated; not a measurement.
{"formula": "Sr2BiPdO6", "space_group": "P2_1/c", "property": "Bader charges", "method": {"name": "r²SCAN, with Bader's analysis of the density", "program": "our DFT code", "known_error": "In our tests on over 100 crystals, our DFT code's and VASP's mean charges of an element differed by 0.01 e in the median, and by about 0.3 e at most, in perchlorates, where our DFT code's match a calculation with all the electrons."}, "notes": ["A Bader charge is not an oxidation state: in a salt it's usually smaller, and in an alloy it also counts how the atoms share the space.", "Our own script averages the atoms' charges, and gives any maximum of the density on a bond between two like atoms of a non-metal or metalloid to those atoms.", "Electrons between the atoms, as in an electride, count as an atom's unless the density has a maximum there.", "The values leave out spin–orbit coupling."], "values": {"mean_charges_e": {"Sr": 1.63, "Bi": 2.35, "Pd": 1.41, "O": -1.17}, "mean_basin_volumes_Å3": {"Sr": 16.2, "Bi": 13.3, "Pd": 11.4, "O": 13.3}}, "structure": {"cell": {"a": 5.768, "b": 5.815, "c": 9.973, "beta": 124.94}, "sites": [["Sr", "4e", 0.2601, 0.0396, 0.7514], ["Bi", "2a", 0, 0, 0], ["Pd", "2d", 0.5, 0, 0.5], ["O", "4e", 0.1806, 0.0196, 0.2569], ["O", "4e", 0.257, 0.7049, 0.0401], ["O", "4e", 0.3376, 0.2168, 0.0401]], "relaxed_in": "r²SCAN", "starting_structure": "a calculated one from the Alexandria database"}, "ground_state": {"method": "r²SCAN", "program": "our DFT code", "energy_above_hull_meV_per_atom": 27, "magnetic_order": "none"}, "run_times": {"this_property": ["Our DFT code, r²SCAN single point with Bader charges (20 atoms, 350 k-points): 25 s on 16 vCPUs (AMD EPYC)."]}}